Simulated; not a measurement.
{"formula": "CaLaNi6Pt2B2", "space_group": "P6/mmm", "property": "relaxed structure and formation energy", "method": {"name": "r²SCAN", "program": "dft", "known_error": "On alloys and other crystals with few anions or none in our tests, it missed measured formation enthalpies by 0.05 eV per atom and volumes by 1.5% on average. Its competing phases and elements may have used any of our builds. Put on one zero, their energies agreed within 0.13 meV per atom in nine of ten, but about one magnetic run in fifty ended in another state."}, "notes": ["A learned potential took the relaxation's first steps, and DFT finished it. No distortion of lower symmetry was looked for, except any that an order of spins or orbitals brings, so the crystal may be unstable against one.", "The values with spin–orbit coupling rest on a further run, with no atom moved. All the others leave it out.", "The hull is built from a list of measured and predicted phases of these elements, in the same method. Most of those were relaxed by a learned potential and then loosely by DFT, which in a few left the potential's cell as it was.", "In our tests the cohesive energies of 22 transition metals missed by 0.4 eV per atom on average, and a compound carries its elements' errors in proportion.", "The states at the Fermi level are averaged over about 0.1 eV.", "Our list of phases has no other structure of this formula, so none was compared."], "structure": {"cell": {"a": 5.138, "c": 7.067}, "sites": [["Ca", "1a", 0, 0, 0], ["La", "1b", 0, 0, 0.5], ["Ni", "6i", 0.5, 0, 0.3042], ["Pt", "2c", "1/3", "2/3", 0], ["B", "2d", "1/3", "2/3", 0.5]], "relaxed_in": "r²SCAN", "before_relaxation": {"source": "a calculated one from the Open Quantum Materials Database", "space_group": "P6/mmm", "cell": {"a": 5.163, "c": 7.148}, "sites": [["Ca", "1a", 0, 0, 0], ["La", "1b", 0, 0, 0.5], ["Ni", "6i", 0.5, 0, 0.3043], ["Pt", "2c", "1/3", "2/3", 0], ["B", "2d", "1/3", "2/3", 0.5]]}}, "values": {"formation_energy_eV_per_atom": -0.489, "energy_above_hull_meV_per_atom": 74, "cohesive_energy_eV_per_atom": 5.29, "band_gap_eV": 0.0, "states_at_fermi_level_per_eV_per_atom": 0.36, "unenhanced_sommerfeld_coefficient_mJ_per_K2_per_mol_of_atoms": 0.85, "density_g_per_cm3": 9.69, "volume_Å3_per_atom": 13.46, "magnetic_order": "none", "formation_energy_with_spin_orbit_eV_per_atom": -0.481, "band_gap_with_spin_orbit_eV": 0.0, "states_at_fermi_level_with_spin_orbit_per_eV_per_atom": 0.39, "dimensions_of_bonding": 3, "is_polar": false, "nearest_neighbours_Å": {"Ni–B": 2.03, "Ni–Pt": 2.61, "La–Ni": 2.92, "Ca–Pt": 2.97}, "neighbours": {"Ca": "6 Pt at 2.97 Å, 12 Ni at 3.35 Å and 2 La at 3.53 Å", "La": "12 Ni at 2.92 Å, 6 B at 2.97 Å and 2 Ca at 3.53 Å", "Ni": "2 B at 2.03 Å (94° apart), 5 Ni (4 at 2.57 and 1 at 2.77 Å), 2 Pt at 2.61 Å, 2 La at 2.92 Å and 2 Ca at 3.35 Å", "Pt": "6 Ni at 2.61 Å, 3 Pt at 2.97 Å and 3 Ca at 2.97 Å", "B": "6 Ni at 2.03 Å and 3 La at 2.97 Å [BNi₆La₃ tricapped trigonal prism]"}, "lowest_mixture_of_other_formulas": [{"formula": "LaNi12B6", "space_group": "Cmc2_1", "share_of_atoms": 0.519, "formation_energy_eV_per_atom": -0.407, "structure_is_from": "the Materials Project"}, {"formula": "LaNi4Pt", "space_group": "Cmmm", "share_of_atoms": 0.197, "formation_energy_eV_per_atom": -0.446, "structure_is_from": "the Materials Project"}, {"formula": "Ca2NiPt3", "space_group": "R-3m", "share_of_atoms": 0.18, "formation_energy_eV_per_atom": -0.871, "structure_is_from": "our own calculations"}, {"formula": "CaLaPt2", "space_group": "Amm2", "share_of_atoms": 0.087, "formation_energy_eV_per_atom": -1.148, "structure_is_from": "Alexandria"}, {"formula": "CaLaNi8B2", "space_group": "P6/mmm", "share_of_atoms": 0.016, "formation_energy_eV_per_atom": -0.375, "structure_is_from": "OQMD"}], "energy_above_that_mixture_meV_per_atom": 74}, "notes_on_the_results": {"notes": ["The formation energy is relative to fcc Ca, double hcp La, ferromagnetic fcc Ni, fcc Pt and α-rhombohedral B.", "No lower state came from starting with parallel spins."]}, "run_times": {"relaxation_and_ground_state": ["The learned potential PET-OMat, first guess at the structure, which DFT may not use (12 atoms): 10 s on 4 vCPUs (AMD EPYC).", "r²SCAN single point, 5 runs (12 atoms): from 9 s (245 k-points, light settings) to 25 s (100 k-points, spin-polarised) on 4 vCPUs (Intel Xeon), summing to 94 s.", "r²SCAN relaxation (12 atoms, 384 k-points, 5 steps): 7 s on 16 vCPUs (Intel Xeon).", "r²SCAN single point with band energies (12 atoms, 384 k-points, bands at 146 k-points): 16 s on 16 vCPUs (Intel Xeon).", "r²SCAN single point with density of states (12 atoms, 144 k-points, 1,152-point k-mesh for the density of states): 27 s on 4 vCPUs (Intel Xeon).", "r²SCAN+SOC single point with density of states (12 atoms, 144 k-points, 1,152-point k-mesh for the density of states): 30 s on 16 vCPUs (Intel Xeon).", "Together these used 23 vCPU-minutes."]}}